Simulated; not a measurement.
{"formula": "CmOBr", "space_group": "P4/nmm", "property": "relaxed structure and formation energy", "method": {"name": "r²SCAN+rVV10", "program": "dft", "known_error": "On compounds of Pa to Cm in our tests, with or without rVV10, it missed over 50 measured formation enthalpies by 0.07 to 0.08 eV per atom and 147 volumes by 2.2% on average."}, "notes": ["DFT took every step of the relaxation. No distortion of lower symmetry was looked for, except any that an order of spins or orbitals brings, so the crystal may be unstable against one.", "The values with spin–orbit coupling rest on a further run, with no atom moved and the spins started along c. All the others leave it out. With Pa to Cm we haven't tested the coupling's effect on the formation energy against measurement, and it can differ much between functionals and between programs.", "The hull is built from a list of measured and predicted phases of these elements, in the same method. Most of those were relaxed by a learned potential and then loosely by DFT, which in a few left the potential's cell as it was.", "In our tests the cohesive energies of Th to Cm missed by up to 1 eV per atom.", "The density takes Cm's mass number as 247.", "Our list of phases has no other structure of this formula, so none was compared.", "Nearly all the compounds of Cm from which the hull is built are copies of like elements' compounds, so a missing competing phase is likelier than usual.", "Curium has no stable isotope, so this crystal is radioactive.", "The gap in r²SCAN+rVV10 is typically 20 to 30% too narrow, by our tests.", "With spin–orbit coupling a gap in r²SCAN+rVV10 is usually too narrow, so it needn't be nearer the real one than the gap without.", "r²SCAN+rVV10 can choose the wrong magnetic order, or give one to a crystal that really has none."], "caution": "Some of these results are doubtful; see the notes after them.", "values": {"formation_energy_eV_per_atom": -3.091, "energy_above_hull_meV_per_atom": 0, "cohesive_energy_eV_per_atom": 5.91, "band_gap_eV": 3.58, "gap_is_direct": false, "least_direct_gap_eV": 3.9, "density_g_per_cm3": 9.31, "volume_Å3_per_atom": 20.39, "magnetic_order": "antiferromagnetic", "kind_of_order_is_decided_in_this_method": true, "net_moment_μB_per_formula_unit": 0.0, "formation_energy_with_spin_orbit_eV_per_atom": -3.063, "band_gap_with_spin_orbit_eV": 3.26, "dimensions_of_bonding": 2, "is_polar": false, "nearest_neighbours_Å": {"Cm–O": 2.31, "Cm–Br": 3.19}, "neighbours": {"Cm": "4 O at 2.31 Å and 4 Br at 3.19 Å", "O": "4 Cm at 2.31 Å", "Br": "4 Cm at 3.19 Å"}, "shortest_distances_of_other_pairs_Å": {"Cm–Cm": 3.68}, "lowest_mixture_of_other_formulas": [{"formula": "Cm3O4Br", "space_group": "Cmcm", "share_of_atoms": 0.667, "formation_energy_eV_per_atom": -3.376, "structure_is_by_analogy": true}, {"formula": "CmBr3", "space_group": "Cmcm", "share_of_atoms": 0.333, "formation_energy_eV_per_atom": -2.057, "structure_is_by_analogy": true}], "energy_above_that_mixture_meV_per_atom": -155}, "structure": {"origin_choice": 2, "cell": {"a": 3.953, "c": 7.832}, "sites": [["Cm", "2c", 0.25, 0.25, 0.1531], ["O", "2a", 0.75, 0.25, 0], ["Br", "2c", 0.25, 0.25, 0.6502]], "relaxed_in": "r²SCAN+rVV10", "before_relaxation": {"source": "a guess, made by putting other elements into another crystal's structure, with its cell estimated from like compounds, by learned potentials and a fit to DFT's volumes", "space_group": "P4/nmm", "origin_choice": 2, "cell": {"a": 3.941, "c": 8.673}, "sites": [["Cm", "2c", 0.25, 0.25, 0.1399], ["O", "2a", 0.75, 0.25, 0], ["Br", "2c", 0.25, 0.25, 0.6762]]}}, "notes_on_the_results": {"notes": ["Through its 4 O and 4 Br, Cm shares faces with 4 Cm, edges with 4 Cm, and corners with 4 Cm.", "The strongest bonds, judged by their lengths, form layers, and the shortest contact between those is Br–Br at 3.65 Å.", "The formation energy is relative to antiferromagnetic distorted double hcp Cm, O₂ molecules and solid Br₂.", "In rougher runs, whose k-points may differ, another magnetic order lies only 0.5 meV per Cm above the one that is given, and has a gap in r²SCAN+rVV10 that is about 0.5 eV wider.", "The band gap is indirect, from A to Γ. The least direct gap lies at A."]}, "run_times": {"relaxation_and_ground_state": ["r²SCAN+rVV10 single point, 12 runs (spin-polarised): from 10 s (6 atoms, 64 k-points, light settings) to 54 s (12 atoms, 98 k-points, light settings) on 4 vCPUs, summing to 5.1 min.", "r²SCAN+rVV10 single point (12 atoms, 108 k-points, spin-polarised, light settings): 21 s on 16 vCPUs (Intel Xeon).", "r²SCAN+rVV10 relaxation, 5 runs (6 atoms, 64 k-points, spin-polarised): from 40 s (2 steps) to 3.9 min (13 steps) on 4 vCPUs, summing to 9.3 min.", "r²SCAN+rVV10 relaxation, 2 runs (6 atoms, 294 k-points, spin-polarised): 28 s (2 steps) and 56 s (5 steps) on 16 vCPUs (Intel Xeon).", "r²SCAN+rVV10 single point with band energies (6 atoms, 294 k-points, bands at 70 k-points, spin-polarised): 21 s on 16 vCPUs (Intel Xeon).", "r²SCAN+rVV10 single point with band energies, 2 runs (6 atoms, spin-polarised): 23 s (75 k-points, bands at 12 k-points) and 54 s (294 k-points, bands at 22 k-points) on 4 vCPUs (Intel Xeon).", "r²SCAN+rVV10+SOC single point with band energies (6 atoms, 75 k-points, bands at 12 k-points): 81 s on 4 vCPUs (Intel Xeon).", "r²SCAN+rVV10+SOC single point with band energies (6 atoms, 75 k-points, with a search for the band edges over many further k-points): 50 s on 16 vCPUs (Intel Xeon).", "Together these used 1.9 vCPU-hours."]}}